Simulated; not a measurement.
{"formula": "Cu2GaAl2", "space_group": "Pmmn", "property": "plasma frequency and Fermi velocity", "method": {"name": "r²SCAN", "program": "The DFT code and BoltzTraP2 26.3.1", "known_error": "In our tests on 28 metals, its plasma frequencies missed the measured ones by 13% in the median and were mostly too high, most of all in the magnets Fe and FeSn, at 1.7 and 2.6 times the measured."}, "notes": ["BoltzTraP2 interpolated the bands from 252 irreducible k-points. The sums over the Fermi surface are at 300 K, without spin–orbit coupling. The plasma frequency is Drude's, unscreened. All electrons are taken to have one mean free path λ, which isn't calculated. Correlations that make electrons heavier are left out."], "values": {"plasma_frequency_eV": 5.91, "rms_fermi_velocity_1e5_m_per_s": 10.7, "resistivity_times_mean_free_path_1e-16_ohm_m2": 16.2, "lowest_plasma_frequency_eV": 4.51, "highest_plasma_frequency_eV": 6.53, "resistivity_times_mean_free_path_along_best_axis_1e-16_ohm_m2": 13.5, "resistivity_times_mean_free_path_along_worst_axis_1e-16_ohm_m2": 23.8}, "structure": {"origin_choice": 2, "cell": {"a": 4.113, "b": 4.131, "c": 8.579}, "sites": [["Cu", "2a", 0.25, 0.25, 0.0037], ["Cu", "2a", 0.25, 0.25, 0.3366], ["Ga", "2b", 0.25, 0.75, 0.8222], ["Al", "2b", 0.25, 0.75, 0.1777], ["Al", "2b", 0.25, 0.75, 0.5004]], "relaxed_in": "r²SCAN", "starting_structure": "a calculated one from the Alexandria database"}, "ground_state": {"method": "r²SCAN", "program": "dft", "energy_above_hull_meV_per_atom": 33, "magnetic_order": "none"}, "notes_on_the_results": {"notes": ["The plasma frequency is 6.53 eV along a, 6.47 along b and 4.51 along c, with a root mean square of 5.91. On their own k-mesh, these sums have 0.17 states per eV and atom at the Fermi level.", "The resistivity times λ is 13.5 × 10⁻¹⁶ Ω m² along a, 14.5 along b and 23.8 along c, with a harmonic mean of 16.2."]}, "run_times": {"this_property": ["r²SCAN single point with band energies (10 atoms, 294 k-points, bands at 100 k-points): 22 s on 4 vCPUs (AMD EPYC).", "r²SCAN single point with band energies, 2 runs (10 atoms, 294 k-points): 10 s (bands at 252 k-points) and 13 s (bands at 320 k-points) on 16 vCPUs (AMD EPYC).", "BoltzTraP2, band interpolation and Boltzmann transport, 2 runs (10 atoms, 7 bands): 11 s (100 irreducible k-points) and 16 s (252 irreducible k-points) on 4 vCPUs (AMD EPYC).", "Together these used 9.4 vCPU-minutes."]}}